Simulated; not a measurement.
{"subject": "a clean grain boundary", "material": "Ta (bcc)", "boundary": "Σ49 (9-14)[11-2] symmetric tilt boundary", "method": "Plane-wave PAW DFT in our DFT code, at 0 K, without vibrations or spin–orbit coupling. The cell is a periodic bicrystal of 156 atoms, with two equivalent boundaries about 13 Å apart. r²SCAN relaxed its atoms (to 0.01 eV/Å, from a shaken start in place of the program's test for saddles) and its third vector, with the other two held at r²SCAN's bulk lattice. The boundary's energy is the bicrystal's excess over the perfect crystal, on the same k-points in the plane. The work of separation is the energy to part one boundary into two faces in the same repeat, so it has no plastic work and no larger reconstruction. The faces are as the cut leaves them, and may keep part of the boundary. r²SCAN relaxed the faces on a coarser mesh, and their energy is on the bicrystal's. The values in PBEsol and RPBE are single points on r²SCAN's structures, scaled evenly to each method's own bulk volume. The bicrystal's mesh has 32 k-points, a Gaussian smearing of 0.15 eV is extrapolated to none, and the smooth cutoff's middle is 450 eV in r²SCAN, 450 eV in PBEsol and 450 eV in RPBE. The search for lower electronic states was on for these energies.", "search": "Potentials only proposed the structures. 2,443 trials, many with annealing, varied the grains' slide and the boundary's number of atoms, in repeats of up to 2 coincidence cells. Most ran on the learned potential NEP89, and the learned potential PET-MAD ranked the best. The first two searches, which were independent, ended on the same energy. r²SCAN relaxed 7 candidates, and this is the lowest that ended soundly, or the simplest within 0.003 J/m² plus 0.7% of it. The cut is the weakest that the potential found among 133 flat and wavy ones.", "lab_check": "This sort missed its lab check, of clean boundaries in metals. The median of three of our higher-energy boundaries stood for a polycrystal. The energies were measured hot, and ours are at 0 K. Works of separation are unchecked.", "our_tests": "These are of samples from all our crystals. Of 62 boundaries searched again, about three times as long and from other seeds, 4 fell by 3 to 5% in energy and no other by over 1%. In 30, grains 1.7 times as thick changed the energy by 1.3% on average (at most 6.5%), and the excess volume by 0.03 Å (10% of its mean). Relaxing 13 again, with no symmetry and the program's own tolerances and test for saddles, left 12 within 0.5%, while one grain of the other transformed. On six, VASP's r²SCAN was within 3% of our DFT code's in the work of separation, and in the energy within 4%, or 0.003 J/m² for a twin of 0.02.", "doubts": ["Some of these results are doubtful; see the notes after them."], "geometry": {"relation": "The upper grain is the lower one turned by 180° about the boundary's normal.", "disorientation_deg": 43.6, "lower_grain's_directions": {"x": "[11-2]", "y": "[-1 11 5]"}, "r²SCAN_lattice_constants_A": [3.305, 3.305, 3.305], "in_series": ["symmetric tilt about [11-2], at 88.8° (the tilt angle, which is 0° on (1-10))"]}, "boundary_energy_J_m2": {"r²SCAN": 1.377, "PBEsol": 1.457, "RPBE": 1.266}, "work_of_separation_J_m2": {"r²SCAN": 4.32, "PBEsol": 4.38, "RPBE": 3.7}, "agreement": "The methods agree on the sign of the boundary's energy, and span 14% of r²SCAN's value. The methods agree on the sign of the work of separation, and span 16% of r²SCAN's value.", "r²SCAN_plain_faces": {"about": "r²SCAN relaxed the perfect crystal's slab, 14 Å thick or more and in its smallest repeat, at the flat cut on this plane that the potential found weakest. Where the grains' planes differ, it's the mean of their two slabs. The work to those faces is the work of that cleaving less the boundary's energy.", "work_of_cleaving_the_perfect_crystal_J_m2": 5.61, "work_of_separation_to_those_faces_J_m2": 4.24}, "r²SCAN_form": {"about": "A bond joins atoms within 3.99 Å. An atom is disturbed if its nearest shells, of twelve or more atoms, lie, as a root mean square, over a tenth of the shortest bond from their places in either grain. A hole's radius is the distance from its middle to the nearest nucleus. Counts are for one boundary.", "excess_volume_A3_per_A2": 0.17, "repeat_in_coincidence_cells": 2, "repeat's_area_A2": 108.1, "the_boundary's_plane_is": "a glide plane", "disturbed_atoms_per_nm2": 49.9, "net_bonds_missing_per_nm2": 7.4, "bonds_cut_in_separation_per_nm2": 59.2, "shortest_distances_A": {"bicrystal": {"Ta–Ta": 2.57}, "bulk": {"Ta–Ta": 2.86}}, "roomiest_hole's_radius_A": {"bicrystal": 2.12, "bulk": 1.85}}, "r²SCAN_sites": {"about": "The 12 most disturbed of the boundary's unlike sites, and then the bulk's.", "columns": ["element", "height_over_the_boundary_A", "in_each_repeat", "bonds", "shortest_bond_A", "mean_bond_A", "voronoi_volume_A3"], "rows": [["Ta", 1.94, 2, 12, 2.64, 2.94, 17.4], ["Ta", 1.73, 2, 14, 2.7, 3.08, 18.4], ["Ta", 0.08, 2, 15, 2.88, 3.13, 19.5], ["Ta", 0.76, 2, 13, 2.57, 2.99, 17.4], ["Ta", 1.12, 2, 13, 2.64, 3.01, 17.5], ["Ta", 0.06, 2, 12, 2.78, 2.93, 17.4], ["Ta", 0.9, 2, 12, 2.77, 2.89, 16.7], ["Ta", 1.1, 2, 14, 2.75, 3.07, 18.5], ["Ta", 0.73, 2, 13, 2.77, 3.0, 17.9], ["Ta", 0.26, 2, 15, 2.7, 3.14, 19.2], ["Ta", 2.01, 2, 15, 2.84, 3.17, 19.7], ["Ta", 3.15, 2, 16, 2.86, 3.23, 20.2], ["Ta", "bulk", null, 14, 2.86, 3.05, 18.0]]}, "r²SCAN_other_forms": [{"repeat_in_coincidence_cells": 2, "boundary_energy_J_m2": 1.483, "excess_volume_A3_per_A2": 0.21}, {"repeat_in_coincidence_cells": 2, "boundary_energy_J_m2": 1.516, "excess_volume_A3_per_A2": 0.26}], "r²SCAN_structure": {"about": "The relaxed bicrystal, in Cartesian Å. One boundary lies at z = 13.19, and the other at about 0.", "cell": [[13.492, 6.678, 0.0], [-2.698, 6.678, 0.0], [0.0, 0.0, 26.385]], "atoms": ["Ta 9.57 9.96 0.06", "Ta -0.31 6.73 0.08", "Ta -0.96 3.66 0.26", "Ta 8.54 6.09 0.73", "Ta 4.38 2.35 0.76", "Ta 6.44 4.29 0.90", "Ta 10.93 7.73 1.10", "Ta 10.57 12.35 1.12", "Ta 1.48 4.62 1.31", "Ta 4.52 8.31 1.73", "Ta 0.27 1.70 1.76", "Ta 8.14 11.53 1.94", "Ta 7.85 8.68 2.01", "Ta 4.06 5.35 2.08", "Ta 2.70 2.46 2.70", "Ta 6.57 6.29 2.84", "Ta -0.97 6.06 2.86", "Ta 10.77 9.79 2.92", "Ta 1.70 6.91 3.01", "Ta 5.61 10.62 3.15", "Ta 5.44 3.21 3.37", "Ta 9.37 6.76 3.47", "Ta 0.06 3.70 3.69", "Ta 12.14 7.30 3.90", "Ta 4.09 7.49 4.31", "Ta 2.74 4.53 4.53", "Ta 8.09 11.04 4.54", "Ta 1.33 1.46 4.78", "Ta 6.75 8.23 4.79", "Ta 10.80 11.75 4.94", "Ta 5.40 5.24 5.24", "Ta 9.44 8.78 5.40", "Ta 4.08 2.17 5.52", "Ta 0.03 5.81 5.63", "Ta 8.09 5.83 5.80", "Ta 12.11 9.45 5.97", "Ta 4.08 9.64 6.20", "Ta 10.76 6.52 6.35", "Ta 2.71 6.53 6.49", "Ta 1.34 3.49 6.70", "Ta 6.78 10.18 6.84", "Ta -0.03 0.38 6.99", "Ta 5.43 7.24 7.22", "Ta 9.45 10.87 7.39", "Ta 4.02 4.21 7.57", "Ta -0.03 7.85 7.67", "Ta 8.10 7.91 7.79", "Ta -1.35 4.78 7.95", "Ta 6.73 4.94 8.25", "Ta 10.79 8.47 8.40", "Ta 2.72 8.56 8.41", "Ta 9.45 5.66 8.66", "Ta 1.30 5.48 8.67", "Ta -0.05 2.53 8.88", "Ta 5.40 9.39 9.30", "Ta 3.99 6.31 9.51", "Ta 8.17 9.93 9.72", "Ta -1.39 6.80 9.82", "Ta 11.92 6.08 10.04", "Ta 2.35 3.11 10.19", "Ta 6.77 6.91 10.27", "Ta 5.02 3.96 10.33", "Ta 10.97 10.41 10.35", "Ta 1.34 7.56 10.49", "Ta -0.01 4.66 11.11", "Ta 9.69 8.01 11.19", "Ta 9.40 5.17 11.25", "Ta 3.78 8.32 11.43", "Ta -0.47 1.71 11.47", "Ta 2.57 5.40 11.88", "Ta 6.97 4.34 12.07", "Ta 6.61 8.96 12.10", "Ta 11.10 12.41 12.29", "Ta -0.33 7.67 12.43", "Ta 9.00 10.61 12.46", "Ta 5.00 6.36 12.93", "Ta 4.36 3.29 13.12", "Ta 7.97 6.74 13.13", "Ta 1.23 3.40 13.26", "Ta 11.10 6.62 13.27", "Ta 11.75 9.70 13.45", "Ta 2.25 7.27 13.93", "Ta 6.41 11.00 13.95", "Ta 4.35 9.07 14.09", "Ta -0.14 5.62 14.29", "Ta 0.22 1.00 14.32", "Ta 9.32 8.74 14.51", "Ta 6.27 5.05 14.92", "Ta 10.52 11.66 14.96", "Ta 2.66 1.83 15.14", "Ta 2.94 4.67 15.20", "Ta 6.74 8.00 15.27", "Ta 8.09 10.90 15.89", "Ta 4.22 7.07 16.04", "Ta 11.77 7.30 16.05", "Ta 0.03 3.57 16.11", "Ta 9.09 6.45 16.20", "Ta 5.18 2.74 16.35", "Ta 5.35 10.14 16.56", "Ta 1.42 6.59 16.66", "Ta 10.73 9.65 16.88", "Ta -1.35 6.05 17.09", "Ta 6.70 5.87 17.50", "Ta 8.05 8.82 17.72", "Ta 2.71 2.32 17.73", "Ta 9.46 11.89 17.97", "Ta 4.04 5.13 17.98", "Ta -0.01 1.60 18.14", "Ta 5.40 8.12 18.43", "Ta 1.35 4.57 18.59", "Ta 6.72 11.19 18.71", "Ta 10.77 7.55 18.82", "Ta 2.71 7.53 18.99", "Ta -1.31 3.90 19.17", "Ta 6.71 3.72 19.39", "Ta 0.03 6.84 19.54", "Ta 8.08 6.83 19.68", "Ta 9.46 9.86 19.89", "Ta 4.01 3.18 20.04", "Ta 10.83 12.98 20.18", "Ta 5.36 6.11 20.41", "Ta 1.34 2.49 20.59", "Ta 6.77 9.14 20.76", "Ta 10.82 5.51 20.86", "Ta 2.70 5.44 20.99", "Ta 12.14 8.58 21.15", "Ta 4.06 8.41 21.44", "Ta 0.01 4.89 21.60", "Ta 8.08 4.80 21.61", "Ta 1.34 7.70 21.85", "Ta 9.49 7.87 21.86", "Ta 10.84 10.83 22.07", "Ta 5.39 3.97 22.49", "Ta 6.81 7.04 22.70", "Ta 2.62 3.42 22.92", "Ta 12.19 6.55 23.02", "Ta -1.13 7.28 23.23", "Ta 8.45 10.25 23.38", "Ta 4.02 6.45 23.47", "Ta 5.77 9.40 23.52", "Ta -0.17 2.95 23.54", "Ta 9.45 5.80 23.69", "Ta 10.80 8.69 24.31", "Ta 1.11 5.34 24.38", "Ta 1.39 8.19 24.44", "Ta 7.02 5.04 24.62", "Ta 11.27 11.65 24.66", "Ta 8.22 7.96 25.07", "Ta 3.83 9.01 25.26", "Ta 4.18 4.39 25.29", "Ta -0.30 0.95 25.48", "Ta 11.13 5.69 25.63", "Ta 1.79 2.75 25.65", "Ta 5.79 7.00 26.12", "Ta 6.44 10.07 26.31", "Ta 2.82 6.62 26.32"]}, "notes_on_the_results": {"doubts": ["The grains are distorted even in their middles (an atom's neighbours lie up to 0.25 Å from their places), so the two boundaries interact. ", "Its other forms may differ from it only in their grains' thickness.", "In r²SCAN the cleaved cell is spin-polarised."]}, "run_times": ["search for the boundary's low forms, on the learned potential NEP89 (in LAMMPS) and the learned potential PET-MAD, 2 runs: 809 to 841 s each on 16 vCPUs (AMD EPYC, Intel Xeon).", "r²SCAN relaxation of the bulk, in our DFT code (1 atoms): 16 s on 16 vCPUs (AMD EPYC).", "r²SCAN relaxation of one form of the boundary, with single points of it and of the perfect crystal, in our DFT code, 4 runs (144 to 158 atoms): 623 to 1,789 s each on 32 vCPUs (AMD EPYC, AMD EPYC 9755, Intel Xeon).", "r²SCAN relaxation of one form of the boundary, with single points of it and of the perfect crystal, in our DFT code, 3 runs (72 to 74 atoms): 568 to 2,105 s each on 16 vCPUs (Intel Xeon 6975P-C, Intel Xeon Platinum 8259CL).", "r²SCAN single points of the bicrystal and the perfect crystal, in our DFT code, 3 runs (148 to 158 atoms): 106 to 141 s each on one H100.", "search for the weakest cut, on the learned potential PET-MAD (156 atoms): 201 s on 16 vCPUs (AMD EPYC).", "r²SCAN relaxation and single point of the cleaved cell, in our DFT code, 2 runs (42 to 156 atoms): 71 to 608 s each on one H100.", "PBEsol relaxation of the bulk, in our DFT code (1 atoms): 15 s on 16 vCPUs (AMD EPYC).", "PBEsol single points of the bicrystal and the perfect crystal, in our DFT code (156 atoms): 46 s on one H100.", "PBEsol single point of the cleaved cell, in our DFT code (156 atoms): 56 s on one H100.", "RPBE relaxation of the bulk, in our DFT code (1 atoms): 19 s on 16 vCPUs (AMD EPYC).", "RPBE single points of the bicrystal and the perfect crystal, in our DFT code (156 atoms): 41 s on one H100.", "RPBE single point of the cleaved cell, in our DFT code (156 atoms): 63 s on one H100.", "search for the perfect crystal's weakest flat cut, on the learned potential PET-MAD (42 atoms): 26 s on 8 vCPUs (AMD EPYC)."]}